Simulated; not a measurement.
{"material": "HfO2 with Mg on 3.12% of the cation sites and compensating vacancies on 1.56% of the O sites, as a (001) film at -1% biaxial strain", "wanted": "its permittivity, stiffness and piezoelectric constants", "series": ["Fluorite oxides with 1 Mg on cation sites and 1 anion vacancy, in a cell of 32 formula units, as a (001) film at -1% strain: the host changes", "HfO2 with 1 X on cation sites and 1 anion vacancy, in a cell of 32 formula units, as a (001) film at -1% strain: the element X changes", "HfO2 with 1 Mg on cation sites and 1 anion vacancy, in a cell of 32 formula units, as a (001) film: the strain changes"], "method": "Plane-wave PAW DFT in our DFT code, at 0 K, in a neutral periodic cell of 32 formula units, Hf31MgO63, with a smooth cutoff centred at 570 eV (510 in HSE06). Structures were searched with the learned potential PET-MAD, and relaxed on the forces of r²SCAN+rVV10. The cations are in one fixed quasi-random arrangement. Vacancies and guest anions are on the lowest sites that a search of each stress-free phase found. The search for the tetragonal phase leans against forms in which Hf and Zr lose their eighth bond, so such a form can lie lower. The film is a bulk cell with no surfaces, whose plane is held at this strain from the same composition's stress-free polar phase (positive is tensile). It can stretch and shear out of that plane. The other phases are clamped to that plane, each in the lowest of the orientations that fit it best. One that wasn't found may last in an orientation that fits less well. Values in r²SCAN, PBEsol and LDA are each relaxed again in that functional, on its own lattice. Gaps are between the last filled and the first empty level on four k-points that include Γ, after a search for lower electronic states, and HSE06's are on the r²SCAN+rVV10 structures. Optical permittivities and Born charges are by perturbation theory, on k-points that our DFT code refines. The ions' harmonic response, the stiffness and the Berry phases are by finite differences on the k-point (¼, ¼, ¼).", "definitions": "Permittivities are relative and at fixed strain, stiffnesses are at fixed field, and piezoelectric constants are the proper ones. All are those of one domain, with no part from moving walls, hopping defects or a change of phase. Axes 1, 2 and 3 are x, y and z, which lie along or near each cell's a, b and c. In the polar phase a is the long axis, and c points along the polarisation as counted from the fluorite structure. The tetragonal phase has a cell like the fluorite's, and its fourfold axis is that of its largest shift, which is usually a. d33f is along the normal of the film, with the plane across it clamped. A mean is a third of the trace. Stiffnesses are the slopes of the stress in the strained state, and C13 is that of σ3. The effective polar frequency is that at which one vibration with all the Born charges' strength would give the ions' part of the permittivity. The shifts are means along axis 3, for a field or a strain along it, and linearity is tested only there. Coordinations are Hoppe's effective ones.", "known_errors": ["Mean errors of r²SCAN+rVV10 against measurements at room temperature, with marks that were set beforehand: monoclinic and polar fluorites' static permittivity, 17% on 4 values (mark 25%); bulk yttria-stabilised zirconia's static permittivity, 21% on 4 values (mark 20%) and 44% on 1 change with doping, which misses; doped tetragonal and cubic films' static permittivity, 41% on 6 values (mark 25%), which misses; yttria-stabilised zirconia's optical permittivity, 9% on 1 value (mark 10%).", "For HfO2 and its alloys alone, the sizes were off by these amounts: static permittivity −31 to +145% (8 values).", "For ZrO2 and its alloys alone, the sizes were off by these amounts: static permittivity −11 to +27% (6 values); optical permittivity +9% (1 value).", "Laboratories differ by up to about half on these permittivities. Stiffnesses, piezoelectric constants, strained films and uncompensated vacancies weren't checked against measurements.", "Against denser k-meshes, in one or two doped cells, the semilocal permittivities, stiffnesses and e33 moved by 0.2% at most, and the shears' e by under 2%, but the one k-point splits tetragonal HfO2's two equal principal values by up to 6%.", "In 16 polar cells VASP, along our DFT code's patterns of shifts, differed on average by 2.9% in the ions' part of ε33, 3.7% in e33 and 0.6% in C33.", "In 3 doped hafnias, the standard deviation between two or three quasi-random arrangements was 0 to 2% in the monoclinic phase's mean static permittivity, 1 to 5% in the polar one's, 18 to 39% in the tetragonal one's and 7 to 43% in e33.", "In 5 doped zirconias, the standard deviation between two or three quasi-random arrangements was 0 to 1% in the monoclinic phase's mean static permittivity, 1 to 10% in the polar one's, 2 to 7% in the tetragonal one's and 3 to 32% in e33."], "doubts": ["Some of these results are doubtful; see the notes after them."], "phases": {"polar orthorhombic (Pca2₁)": {"mean_static_permittivity": {"r²SCAN+rVV10": 20.0, "r²SCAN": 20.5, "PBEsol": 21.2, "LDA": 20.2}, "static_permittivity_normal_to_the_film": {"r²SCAN+rVV10": 21.2, "r²SCAN": 21.7, "PBEsol": 22.1, "LDA": 21.0}, "static_permittivity_11_22_33": {"r²SCAN+rVV10": [17.8, 21.0, 21.2], "r²SCAN": [18.2, 21.6, 21.7], "PBEsol": [18.9, 22.7, 22.1], "LDA": [18.1, 21.7, 21.0]}, "mean_optical_permittivity": {"r²SCAN+rVV10": 4.67, "r²SCAN": 4.64, "PBEsol": 5.06, "LDA": 5.09}, "e33_C_per_m2": {"r²SCAN+rVV10": -0.95, "r²SCAN": -0.82, "PBEsol": -0.9, "LDA": -1.05}, "e31_C_per_m2": {"r²SCAN+rVV10": -1.01, "r²SCAN": -1.21, "PBEsol": -0.99, "LDA": -0.79}, "e32_C_per_m2": {"r²SCAN+rVV10": -1.37, "r²SCAN": -1.35, "PBEsol": -1.33, "LDA": -1.32}, "e15_C_per_m2": {"r²SCAN+rVV10": -0.11, "r²SCAN": -0.16, "PBEsol": -0.11, "LDA": -0.05}, "e24_C_per_m2": {"r²SCAN+rVV10": 0.69, "r²SCAN": 0.68, "PBEsol": 0.73, "LDA": 0.76}, "d33f_pm_per_V": {"r²SCAN+rVV10": -2.26, "r²SCAN": -1.95, "PBEsol": -2.23, "LDA": -2.5}, "C11_C22_C33_GPa": {"r²SCAN+rVV10": [431, 411, 421], "r²SCAN": [414, 410, 421], "PBEsol": [410, 392, 402], "LDA": [442, 411, 419]}, "C23_C13_C12_GPa": {"r²SCAN+rVV10": [143, 132, 178], "r²SCAN": [141, 124, 168], "PBEsol": [139, 129, 171], "LDA": [149, 145, 189]}, "C44_C55_C66_GPa": {"r²SCAN+rVV10": [94, 97, 139], "r²SCAN": [92, 92, 135], "PBEsol": [87, 90, 130], "LDA": [91, 98, 139]}, "gap_eV": {"r²SCAN+rVV10": 4.21, "r²SCAN": 4.29, "PBEsol": 3.78, "LDA": 3.73, "HSE06": 5.38}, "lattice_constants_A": {"r²SCAN+rVV10": [5.171, 4.965, 5.087], "r²SCAN": [5.187, 4.977, 5.101], "PBEsol": [5.168, 4.965, 5.086], "LDA": [5.122, 4.925, 5.043]}, "what_explains_them_in_r²SCAN+rVV10": {"angles_deg": [89.9, 90.1, 90.0], "volume_per_cation_site_A3": 32.65, "density_g_per_cm3": 10.436, "by_element": {"Mg": {"coordination": 5.7, "bond_A": 2.1, "bader_charge_e": 1.77, "mean_born_charge_e": 2.26, "shift_against_O_pm_per_MV_per_cm": 0.95, "shift_against_O_pm_per_percent_of_strain": -1.36}, "Hf": {"coordination": 6.7, "bond_A": 2.12, "bader_charge_e": 2.73, "mean_born_charge_e": 5.17, "shift_against_O_pm_per_MV_per_cm": 0.67, "shift_against_O_pm_per_percent_of_strain": -0.79}, "O": {"coordination": 3.4, "bond_A": 2.119, "bader_charge_e": -1.37, "mean_born_charge_e": -2.58}}, "mean_stress_in_the_plane_GPa": -4.9, "anions'_mean_polar_shift_A": 0.282, "vacancies'_and_guest_anions'_sites": [{"what": "anion vacancy", "bonded_sites": ["Hf", "Hf", "Mg"], "nearest_dopant_A": 2.0}], "effective_polar_frequency_per_cm": 319, "ions'_part_of_the_permittivity_33": {"linear": 16.5, "between fields of ±1 MV/cm": 16.5}, "with_the_ions_clamped": {"e33_C_per_m2": 0.6, "C33_GPa": 457}, "ions'_part_of_e33_C_per_m2": {"linear": -1.55, "between strains of ±0.5%": -1.55}}}, "tetragonal (P4₂/nmc)": {"orientation": "It has its fourfold axis in the film's plane.", "mean_static_permittivity": {"r²SCAN+rVV10": 26.7, "r²SCAN": 27.4, "PBEsol": 27.9, "LDA": 26.5}, "static_permittivity_normal_to_the_film": {"r²SCAN+rVV10": 31.8, "r²SCAN": 32.6, "PBEsol": 32.4, "LDA": 30.7}, "static_permittivity's_principal_values": {"r²SCAN+rVV10": [20.0, 25.6, 34.4], "r²SCAN": [20.4, 26.9, 35.0], "PBEsol": [21.7, 26.7, 35.2], "LDA": [20.9, 25.0, 33.8]}, "mean_optical_permittivity": {"r²SCAN+rVV10": 4.67, "r²SCAN": 4.64, "PBEsol": 5.06, "LDA": 5.09}, "gap_eV": {"r²SCAN+rVV10": 4.85, "r²SCAN": 4.88, "PBEsol": 4.28, "LDA": 4.24, "HSE06": 6.0}, "lattice_constants_A": {"r²SCAN+rVV10": [5.171, 4.965, 5.113], "r²SCAN": [5.187, 4.977, 5.125], "PBEsol": [5.168, 4.965, 5.114], "LDA": [5.122, 4.925, 5.071]}, "share_of_Hf_and_Zr_with_eight_bonds_of_those_that_vacancies_allow": {"r²SCAN+rVV10": 0.29, "r²SCAN": 0.29, "PBEsol": 0.29, "LDA": 0.29}, "what_explains_them_in_r²SCAN+rVV10": {"angles_deg": [88.3, 89.8, 90.0], "volume_per_cation_site_A3": 32.8, "density_g_per_cm3": 10.387, "by_element": {"Mg": {"coordination": 4.9, "bond_A": 2.072, "bader_charge_e": 1.77, "mean_born_charge_e": 2.27, "shift_against_O_pm_per_MV_per_cm": 1.49}, "Hf": {"coordination": 6.6, "bond_A": 2.125, "bader_charge_e": 2.73, "mean_born_charge_e": 5.18, "shift_against_O_pm_per_MV_per_cm": 1.1}, "O": {"coordination": 3.4, "bond_A": 2.127, "bader_charge_e": -1.37, "mean_born_charge_e": -2.59}}, "mean_stress_in_the_plane_GPa": -3.2, "anions'_mean_tetragonal_shift_along_a_b_c_A": [0.27, 0.01, 0.05], "vacancies'_and_guest_anions'_sites": [{"what": "anion vacancy", "bonded_sites": ["Hf", "Hf", "Hf", "Mg"], "nearest_dopant_A": 2.1}], "effective_polar_frequency_per_cm": 264, "ions'_part_of_the_permittivity_33": {"linear": 27.1, "between fields of ±1 MV/cm": 27.3}}}, "monoclinic (P2₁/c)": {"orientation": "It has its long axis (when stress-free) along the film's normal and its twofold axis in the film's plane.", "mean_static_permittivity": {"r²SCAN+rVV10": 16.5, "r²SCAN": 16.9, "PBEsol": 17.4, "LDA": 16.7}, "static_permittivity_normal_to_the_film": {"r²SCAN+rVV10": 14.3, "r²SCAN": 14.6, "PBEsol": 14.9, "LDA": 14.2}, "static_permittivity's_principal_values": {"r²SCAN+rVV10": [13.9, 17.5, 18.2], "r²SCAN": [14.2, 18.0, 18.5], "PBEsol": [14.6, 18.5, 19.2], "LDA": [13.9, 17.6, 18.5]}, "mean_optical_permittivity": {"r²SCAN+rVV10": 4.54, "r²SCAN": 4.51, "PBEsol": 4.91, "LDA": 4.94}, "gap_eV": {"r²SCAN+rVV10": 4.47, "r²SCAN": 4.57, "PBEsol": 4.02, "LDA": 3.95, "HSE06": 5.65}, "lattice_constants_A": {"r²SCAN+rVV10": [5.171, 4.965, 5.29], "r²SCAN": [5.187, 4.977, 5.317], "PBEsol": [5.168, 4.965, 5.302], "LDA": [5.122, 4.925, 5.254]}, "what_explains_them_in_r²SCAN+rVV10": {"angles_deg": [98.4, 90.0, 90.0], "volume_per_cation_site_A3": 33.58, "density_g_per_cm3": 10.145, "by_element": {"Mg": {"coordination": 5.8, "bond_A": 2.106, "bader_charge_e": 1.76, "mean_born_charge_e": 2.26, "shift_against_O_pm_per_MV_per_cm": 0.54}, "Hf": {"coordination": 6.6, "bond_A": 2.112, "bader_charge_e": 2.71, "mean_born_charge_e": 5.11, "shift_against_O_pm_per_MV_per_cm": 0.39}, "O": {"coordination": 3.4, "bond_A": 2.113, "bader_charge_e": -1.36, "mean_born_charge_e": -2.55}}, "mean_stress_in_the_plane_GPa": -5.4, "vacancies'_and_guest_anions'_sites": [{"what": "anion vacancy", "bonded_sites": ["Hf", "Hf", "Mg"], "nearest_dopant_A": 2.0}], "effective_polar_frequency_per_cm": 356, "ions'_part_of_the_permittivity_33": {"linear": 9.9, "between fields of ±1 MV/cm": 9.9}}}}, "changes": {"from": "HfO2 with Mg on 3.12% of the cation sites and compensating vacancies on 1.56% of the O sites, as a (001) film at 0% biaxial strain", "the polar phase's static permittivity normal to the film": {"r²SCAN+rVV10": -0.4, "r²SCAN": -0.6, "PBEsol": -0.4, "LDA": -0.3, "methods_agree_on_the_sign": "yes"}, "the polar phase's e33, in C/m²": {"r²SCAN+rVV10": 0.3, "r²SCAN": 0.33, "PBEsol": 0.3, "LDA": 0.28, "methods_agree_on_the_sign": "yes"}, "the polar phase's d33 with its plane clamped, in pm/V": {"r²SCAN+rVV10": 0.84, "r²SCAN": 0.92, "PBEsol": 0.88, "LDA": 0.82, "methods_agree_on_the_sign": "yes"}, "the tetragonal phase's static permittivity normal to the film, with its fourfold axis in the film's plane": {"r²SCAN+rVV10": -14.9, "r²SCAN": -0.2, "PBEsol": -1.8, "LDA": -8.1, "methods_agree_on_the_sign": "too close to tell", "note": "In at least one method the other case's tetragonal cell is far from its pure phase."}, "the monoclinic phase's static permittivity normal to the film, with its long axis (when stress-free) along the film's normal and its twofold axis in the film's plane": {"r²SCAN+rVV10": -0.2, "r²SCAN": -0.3, "PBEsol": -0.3, "LDA": -0.2, "methods_agree_on_the_sign": "too close to tell"}}, "r²SCAN+rVV10_structure_of_the_polar_phase": {"cell_A": [[10.341, 0.0, 0.0], [0.0, 9.93, 0.0], [-0.021, 0.021, 10.173]], "fractional_positions": {"Mg": "0.9728 0.9707 0.9877", "Hf": "0.9825 0.9908 0.5031; 0.0151 0.7610 0.7532; 0.0150 0.7618 0.2497; 0.9843 0.4874 0.9986; 0.9823 0.4949 0.5037; 0.0153 0.2566 0.7488; 0.0102 0.2662 0.2663; 0.7689 0.9897 0.7515; 0.7724 0.9908 0.2456; 0.7346 0.7598 0.0016; 0.7328 0.7612 0.5003; 0.7666 0.4901 0.7518; 0.7658 0.4935 0.2486; 0.7377 0.2529 0.0021; 0.7320 0.2580 0.5006; 0.4819 0.9891 0.0010; 0.4822 0.9902 0.5004; 0.5169 0.7600 0.7501; 0.5164 0.7618 0.2517; 0.4893 0.4944 0.9983; 0.4832 0.4915 0.4982; 0.5191 0.2585 0.7488; 0.5180 0.2582 0.2500; 0.2630 0.9877 0.7541; 0.2622 0.9896 0.2516; 0.2291 0.7624 0.0019; 0.2323 0.7600 0.5006; 0.2660 0.4951 0.7470; 0.2663 0.4922 0.2448; 0.2509 0.2640 0.9886; 0.2352 0.2595 0.4994", "O": "0.8651 0.8475 0.8721; 0.8806 0.8524 0.6244; 0.8688 0.8559 0.3761; 0.8746 0.8430 0.1275; 0.9361 0.5848 0.8187; 0.8142 0.5895 0.5699; 0.9334 0.5892 0.3198; 0.8141 0.5830 0.0638; 0.8703 0.3494 0.8768; 0.8805 0.3539 0.6259; 0.8666 0.3566 0.3786; 0.8870 0.3526 0.1284; 0.9349 0.0864 0.8085; 0.8133 0.0875 0.5669; 0.9359 0.0903 0.3225; 0.8365 0.0939 0.0732; 0.6165 0.8965 0.8767; 0.6305 0.8969 0.6256; 0.6183 0.8976 0.3753; 0.6301 0.8993 0.1251; 0.6829 0.6598 0.8182; 0.5637 0.6630 0.5661; 0.6835 0.6620 0.3184; 0.5651 0.6631 0.0711; 0.6205 0.3948 0.8746; 0.6315 0.3967 0.6244; 0.6176 0.3965 0.3742; 0.6358 0.3935 0.1240; 0.6837 0.1592 0.8208; 0.5645 0.1614 0.5684; 0.6860 0.1618 0.3168; 0.5669 0.1585 0.0689; 0.3681 0.8530 0.8767; 0.3796 0.8543 0.6268; 0.3681 0.8534 0.3763; 0.3795 0.8543 0.1260; 0.4353 0.5895 0.8167; 0.3152 0.5889 0.5668; 0.4326 0.5879 0.3147; 0.3133 0.5842 0.0637; 0.3738 0.3579 0.8697; 0.3824 0.3537 0.6226; 0.3663 0.3544 0.3709; 0.3885 0.3555 0.1206; 0.4296 0.0928 0.8238; 0.3140 0.0891 0.5709; 0.4324 0.0892 0.3189; 0.3046 0.0896 0.0693; 0.1181 0.8932 0.8766; 0.1300 0.8974 0.6266; 0.1177 0.8964 0.3778; 0.1284 0.8966 0.1276; 0.1837 0.6613 0.8194; 0.0657 0.6628 0.5704; 0.1853 0.6611 0.3187; 0.0690 0.6513 0.0756; 0.1223 0.3959 0.8750; 0.1324 0.3963 0.6241; 0.1173 0.4012 0.3751; 0.1311 0.3608 0.1212; 0.1806 0.1590 0.8263; 0.0649 0.1646 0.5650; 0.1801 0.1617 0.3159"}}, "notes_on_the_results": {"doubts": ["In every method the tetragonal cell has distorted with the cell's own period, and only 29% of the Hf and Zr that could have eight bonds keep them. That can halve its permittivity."]}, "run_times": ["one phase's search with PET-MAD, and its r²SCAN+rVV10 relaxations in our DFT code, 3 runs (95 atoms): 520 to 894 s each on 4 vCPUs (AMD EPYC).", "one phase's search with PET-MAD, and its r²SCAN+rVV10 relaxations in our DFT code, 3 runs (95 atoms): 533 to 1,106 s each on 8 vCPUs (AMD EPYC).", "one phase's r²SCAN+rVV10 relaxations in our DFT code as a clamped film, with starts and steps from PET-MAD, 3 runs (95 atoms): 124 to 376 s each on 8 vCPUs (AMD EPYC).", "r²SCAN+rVV10 relaxations and responses to fields and strains, for 3 phases, in our DFT code (95 atoms): 4,947 s on 16 vCPUs (Intel Xeon).", "the phases relaxed again in r²SCAN, in our DFT code, with steps from PET-MAD (95 atoms): 711 s on 8 vCPUs (Intel Xeon).", "r²SCAN relaxations and responses to fields and strains, for 3 phases, in our DFT code (95 atoms): 2,757 s on 16 vCPUs (Intel Xeon).", "the phases relaxed again in PBEsol, in our DFT code, with steps from PET-MAD (95 atoms): 141 s on 8 vCPUs (AMD EPYC).", "PBEsol relaxations and responses to fields and strains, for 3 phases, in our DFT code (95 atoms): 1,978 s on 16 vCPUs (Intel Xeon).", "the phases relaxed again in LDA, in our DFT code, with steps from PET-MAD (95 atoms): 364 s on 8 vCPUs (Intel Xeon).", "LDA relaxations and responses to fields and strains, for 3 phases, in our DFT code (95 atoms): 2,024 s on 16 vCPUs (AMD EPYC).", "HSE06 single points in our DFT code, with a search for lower electronic states (95 atoms): 1,202 s on 16 vCPUs (Intel Xeon)."]}